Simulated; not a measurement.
{"formula": "MgTeO4", "space_group": "P2/c", "property": "point defect", "of": {"defect": "Ni on Mg's site"}, "method": {"name": "r²SCAN supercell at one k-point, searched from several starting structures in PBEsol, corrected for its size, and set against HSE06's band edges", "program": "VASP 6.6.1, with our DFT code for the band edges and the permittivity, and pydefect 0.10.1 for the correction", "known_error": "Twenty-nine levels of Ti to Cu, nearly all in tetrahedral semiconductors, were 0.2 eV from measured ones on average, but both in gaps of over 3.5 eV were 0.8 too high; formation energies were 0.5 eV off for Schottky and Frenkel pairs, nearly all in halides, and a like calculation of neutral oxygen vacancies was 0.8 eV off."}, "notes": ["Charges from +2 to −4 were calculated, in a supercell of 96 atoms whose images lie 10.9 Å apart. There, at one mean-value k-point, away from Γ, VASP relaxed 36 defect structures with PBEsol, and then, with r²SCAN, the best at each charge that the defect held. A relaxation stops, often at its first step in the second functional, once it is predicted to gain under 4 meV more in the first or 8 meV in the second, and that gain is counted. One that runs out of steps may have up to 50 meV left. The size correction (after Kumagai and Oba) uses a static permittivity of 8.5 to 11.0 by axis.", "An electron that might trap itself beside it wasn't sought. Only the nearest neighbours are listed, so longer bonds may be left out.", "The remaining notes are on the crystal's structure and ground state.", "The gap in r²SCAN is typically 20 to 30% too narrow, by our tests."], "caution": "Some of these results are doubtful; see the notes after them.", "structure": {"cell": {"a": 4.689, "b": 5.599, "c": 5.038, "beta": 93.11}, "sites": [["Mg", "2e", 0, 0.1525, 0.25], ["Te", "2f", 0.5, 0.6662, 0.25], ["O", "4g", 0.24, 0.1229, 0.5949], ["O", "4g", 0.2818, 0.395, 0.0665]], "relaxed_in": "r²SCAN", "starting_structure": "a calculated one from the Materials Project"}, "values": {"stable_charges": null, "transition_levels": null, "formation_energy_with_fermi_level_at_valence_band_top_eV": null, "formation_energy_with_fermi_level_in_mid_gap_eV": null}, "ground_state": {"method": "r²SCAN", "program": "our DFT code", "energy_above_hull_meV_per_atom": 0, "magnetic_order": "none"}, "notes_on_the_results": {"notes": ["The band edges are HSE06's, by our DFT code, 3.6 eV apart. Aligned by the mean electrostatic potential, HSE06's valence-band top lies 0.88 eV below r²SCAN's, and its conduction-band bottom 0.30 eV above r²SCAN's, whose gap is 2.43 eV with the supercell's settings. These values leave out spin–orbit coupling, which hardly changes the ground state's gap. Unless it is said below, a deep level stays put while those edges move, so its depth changes by that edge's shift.", "The defect's levels aren't settled, since at a charge of −2 a run didn't finish or didn't settle.", "The study goes on without counting those runs of the defect, so none of the numbers below is settled. As the Fermi level rises through the gap, the defect's charge goes from +2 to +1, then 0. (+2/+1) lies 0.37 eV above the valence-band top and 3.24 eV below the conduction-band bottom. (+1/0) lies 1.14 eV above the valence-band top and 2.47 eV below the conduction-band bottom.", "At a charge of 0, with two unpaired electrons and 86% of the atoms' spin on one Ni, it has 6 O at 2.01 to 2.13 Å, where Mg had 6 O at 2.02 to 2.14 Å. At a charge of +1, with one unpaired electron and 76% of the atoms' spin on one Ni, it has 6 O at 1.91 to 2.10 Å, where Mg had 6 O at 2.02 to 2.14 Å. At a charge of +2, it has 6 O at 1.91 to 2.03 Å, where Mg had 6 O at 2.02 to 2.14 Å.", "Formation energy, not settled: 0.25 eV with the Fermi level in mid-gap (−1.27 eV at the valence-band top and 0.25 eV at the conduction-band bottom), with chemical potentials, counted from the elements at 0 K, of −1.56 eV for Ni and −5.38 eV for Mg, in equilibrium with solid Mg₃TeO₆ from the Materials Project, solid Mg₂Te₃O₈ from the Materials Project and solid MgNi₂TeO₆ from our own calculations. By these energies the crystal can't form from O₂ at 1000 K and 1 bar (−1.10 eV for O), so the growth that needs the least of that gas is taken, whether or not it is the best. Where the energy is below zero, the defect would form until it had moved the Fermi level.", "At a charge of +1 the defect can capture an electron from the conduction-band bottom, which frees 2.47 eV. Its luminescence isn't settled, since its levels aren't, so these numbers are only for information. The atoms then move, by 1.1 amu^½ Å in mass-weighted distance, and give 0.75 eV to phonons, so the emission peaks at 1.72 eV. Of that relaxation, 0.31 eV is the correction for the cell's size, mostly for the ions' polarisation beyond it. The motion and its forces are only those within the cell. By the forces that set off that motion, the phonons' mean energy is 77 meV, and so the Huang–Rhys factor is 9.8. That makes the band 0.57 eV wide at half its height in the cold, and 0.60 eV at 300 K. The two states' parabolas cross 0.98 eV up, which is the classical barrier to capture without light. Any error in HSE06's gap passes into these energies.", "At a charge of −2 at least one starting structure didn't settle, or rearranged the whole cell, and is left out. Where Ni has a partly filled d or f shell, its levels are less sure, since r²SCAN misplaces such a shell. The spin isn't settled, since with three unpaired electrons the charge of +1 lies only about 0.12 eV higher than with one."]}, "run_times": {"this_property": ["Our DFT code, r²SCAN single point (12 atoms, 72 k-points): 8 s on 4 vCPUs (Intel Xeon Platinum 8488C).", "Our DFT code, HSE06 single point with band energies (12 atoms, 72 k-points, bands at 1 k-point): 50 s on 16 vCPUs (Intel Xeon).", "Our DFT code, r²SCAN single point with band energies (12 atoms, 160 k-points, bands at 4 k-points): 12 s on 4 vCPUs (Intel Xeon).", "Our DFT code, r²SCAN DFPT Γ-point phonons, permittivity and Born charges with their ground state (12 atoms, 108 k-points, further k-points of its own for the field's response): 76 s on 4 vCPUs (AMD EPYC).", "pydefect, finite-size charge corrections, 40 runs: 2 to 4 s each on 4 vCPUs, summing to 1.8 min.", "Its runs, timed or not, include those on the perfect crystal, and any on an element, but not those behind its hull of competing phases."]}}